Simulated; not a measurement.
{"formula": "Sr2Au6SnSi", "space_group": "Pmmn", "property": "relaxed structure and formation energy", "method": {"name": "r²SCAN", "program": "dft", "known_error": "On alloys and other crystals with few anions or none in our tests, it missed measured formation enthalpies by 0.05 eV per atom and volumes by 1.5% on average. Its competing phases and elements may have used any of our builds. Put on one zero, their energies agreed within 0.13 meV per atom in nine of ten, but about one magnetic run in fifty ended in another state."}, "notes": ["A learned potential took the relaxation's first steps, and DFT finished it. No distortion of lower symmetry was looked for, except any that an order of spins or orbitals brings, so the crystal may be unstable against one.", "The values with spin–orbit coupling rest on a further run, with no atom moved. All the others leave it out.", "The hull is built from a list of measured and predicted phases of these elements, in the same method. Most of those were relaxed by a learned potential and then loosely by DFT, which in a few left the potential's cell as it was.", "In our tests the cohesive energies of 22 transition metals missed by 0.4 eV per atom on average, and a compound carries its elements' errors in proportion.", "The states at the Fermi level are averaged over about 0.1 eV.", "A label such as Au1 counts that element's sites, in the structure's order.", "The formation energy is relative to fcc Sr (ferromagnetic in r²SCAN, unlike the real metal; the moments lower that metal by about 8 meV per Sr atom), fcc Au, grey Sn and diamond Si.", "Our list of phases has no other structure of this formula, so none was compared.", "r²SCAN puts grey tin, the reference for Sn, about 0.1 eV per atom too far below white tin, the metal (against the real difference in Mehl et al., arXiv:2010.07168). So a metal's formation energy can be about 0.1 eV too high for each Sn atom, as our fit to measured intermetallics also finds, with a wide scatter. That changes its energy above the hull only where elemental Sn is a competing phase."], "values": {"formation_energy_eV_per_atom": -0.542, "energy_above_hull_meV_per_atom": 44, "cohesive_energy_eV_per_atom": 3.75, "band_gap_eV": 0.0, "states_at_fermi_level_per_eV_per_atom": 0.36, "unenhanced_sommerfeld_coefficient_mJ_per_K2_per_mol_of_atoms": 0.85, "density_g_per_cm3": 10.56, "volume_Å3_per_atom": 23.66, "magnetic_order": "none", "formation_energy_with_spin_orbit_eV_per_atom": -0.546, "band_gap_with_spin_orbit_eV": 0.0, "states_at_fermi_level_with_spin_orbit_per_eV_per_atom": 0.35, "dimensions_of_bonding": 3, "is_polar": false, "nearest_neighbours_Å": {"Au–Si": 2.35, "Au–Sn": 2.64, "Sr–Si": 3.35}, "neighbours": {"Sr": "1 Si at 3.35 Å, 12 Au at 3.37 to 3.73 Å and 1 Sn at 3.47 Å", "Au1": "1 Si at 2.47 Å, 1 Sn at 2.70 Å, 4 Au (2 at 2.94 and 2 at 2.98 Å) and 4 Sr (2 at 3.54, 1 at 3.55 and 1 at 3.73 Å) [2 more Au at 3.67 Å]", "Au2": "1 Si at 2.35 Å, 4 Au (1 at 2.71, 2 at 2.98 and 1 at 3.20 Å), 1 Sn at 2.89 Å and 4 Sr (2 at 3.44 and 2 at 3.68 Å) [2 more Au at 3.67 Å]", "Au3": "1 Si at 2.58 Å, 1 Sn at 2.64 Å, 4 Au (1 at 2.82, 2 at 2.94 and 1 at 3.20 Å) and 4 Sr (2 at 3.37 and 2 at 3.58 Å)", "Sn": "6 Au (2 at 2.64, 2 at 2.70 and 2 at 2.89 Å) and 2 Sr at 3.47 Å", "Si": "6 Au (2 at 2.35, 2 at 2.47 and 2 at 2.58 Å) and 2 Sr at 3.35 Å"}, "lowest_mixture_of_other_formulas": [{"formula": "SrAu3Si", "space_group": "P4/nmm", "share_of_atoms": 0.5, "formation_energy_eV_per_atom": -0.606, "structure_is_by_analogy": true}, {"formula": "Sr3Au8Sn3", "space_group": "Pnnm", "share_of_atoms": 0.28, "formation_energy_eV_per_atom": -0.597, "structure_is_from": "the Materials Project"}, {"formula": "SrAu5", "space_group": "P6/mmm", "share_of_atoms": 0.12, "formation_energy_eV_per_atom": -0.482, "structure_is_from": "the Materials Project"}, {"formula": "SrAu2Sn2", "space_group": "P4/nmm", "share_of_atoms": 0.1, "formation_energy_eV_per_atom": -0.585, "structure_is_from": "the Materials Project"}], "energy_above_that_mixture_meV_per_atom": 44}, "structure": {"origin_choice": 2, "cell": {"a": 7.017, "b": 9.274, "c": 7.271}, "sites": [["Sr", "4e", 0.25, 0.5207, 0.2276], ["Au", "4e", 0.25, 0.5042, 0.7155], ["Au", "4f", 0.0566, 0.25, 0.5466], ["Au", "4f", 0.5492, 0.25, 0.1184], ["Sn", "2a", 0.25, 0.25, 0.8978], ["Si", "2b", 0.25, 0.75, 0.5837]], "relaxed_in": "r²SCAN", "before_relaxation": {"source": "a calculated one from the Alexandria database", "space_group": "Pmmn", "origin_choice": 2, "cell": {"a": 7.154, "b": 9.4, "c": 7.216}, "sites": [["Sr", "4e", 0.25, 0.5204, 0.2285], ["Au", "4e", 0.25, 0.5045, 0.7132], ["Au", "4f", 0.0584, 0.25, 0.539], ["Au", "4f", 0.5486, 0.25, 0.1164], ["Sn", "2a", 0.25, 0.25, 0.8952], ["Si", "2b", 0.25, 0.75, 0.5831]]}}, "notes_on_the_results": {"notes": ["No lower state came from starting with parallel spins."]}, "run_times": {"relaxation_and_ground_state": ["The learned potential PET-MAD, first guess at the structure, which DFT may not use (20 atoms): 9 s on 4 vCPUs (Intel Xeon).", "r²SCAN single point, 2 runs (20 atoms): 43 s (72 k-points, light settings) and 47 s (24 k-points, spin-polarised) on 4 vCPUs (Intel Xeon).", "r²SCAN single point, 3 runs (20 atoms): from 19 s (72 k-points, spin-polarised, light settings) to 37 s (200 k-points) on 16 vCPUs (Intel Xeon), summing to 86 s.", "r²SCAN relaxation (20 atoms, 96 k-points, 5 steps): 36 s on 16 vCPUs (Intel Xeon).", "r²SCAN single point with band energies (20 atoms, 96 k-points, bands at 116 k-points): 44 s on 16 vCPUs (Intel Xeon).", "r²SCAN single point with density of states (20 atoms, 54 k-points, 432-point k-mesh for the density of states): 47 s on 16 vCPUs (Intel Xeon).", "r²SCAN+SOC single point with density of states (20 atoms, 54 k-points, 432-point k-mesh for the density of states): 2.7 min on 16 vCPUs (Intel Xeon).", "Together these used 1.8 vCPU-hours."]}}